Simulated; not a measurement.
{"formula": "NbRhGe", "space_group": "F-43m", "property": "spin–orbit splittings at the band edges", "method": {"name": "r²SCAN with spin–orbit coupling", "program": "dft", "known_error": "In our tests on 11 semiconductors with no atom heavier than tellurium, r²SCAN's split-off energies were typically 5% under the measured ones (in Carrier and Wei, arXiv:cond-mat/0403409), while its gaps are usually too narrow, and its spin splittings have had only one test against measurement (Sakano et al., arXiv:1205.3005)."}, "notes": ["The bands, and so the gap, were made self-consistent with spin–orbit coupling, with no atom moved.", "The remaining notes are on the crystal's structure and ground state.", "In an intermetallic compound, boride, carbide or silicide of a transition metal, the gap in r²SCAN can be too wide as well as too narrow."], "caution": "The crystal's structure or ground state is in some doubt; see the notes after the results.", "values": {"r²SCAN_gap_without_the_coupling_eV": 0.89, "r²SCAN_gap_with_the_coupling_eV": 0.88, "valence_top_at": "W", "conduction_bottom_at": "X", "valence_spin_splitting_meV": 29, "conduction_spin_splitting_meV": 0, "conduction_spin_splitting_coefficient_α_eV_Å": 0.05}, "structure": {"cell": {"a": 5.94}, "sites": [["Nb", "4a", 0, 0, 0], ["Rh", "4c", 0.25, 0.25, 0.25], ["Ge", "4b", 0.5, 0.5, 0.5]], "relaxed_in": "r²SCAN", "starting_structure": "a guess, made by putting other elements into a known structure and scaling its cell"}, "ground_state": {"method": "r²SCAN", "program": "dft", "energy_above_hull_meV_per_atom": 7, "magnetic_order": "none"}, "notes_on_the_results": {"notes": ["Without the coupling, neither edge is a threefold level that lies clear of the other bands, so no split-off energy is given.", "Spins at the valence edge: the band's two branches lie 29 meV apart. The edge is a valley away from the k-points at which time reversal makes them meet, so it has no linear coefficient. Of such points the band comes nearest to the edge at L, 123 meV lower, near which its branches part by 2αk, with α of 0.06 eV Å across [1 1 1] and next to nothing along it.", "Spins at the conduction edge: the band's two branches lie within 1 meV of each other. Near X they part by 2αk, with a linear coefficient α of 0.05 eV Å across [1 0 0] and next to nothing along it. The spins turn the opposite way to k as k goes round the point, in Dresselhaus's pattern. Their component along any one axis makes up at most 50% of their squared length, with each direction of k weighted by its splitting squared. The points that are equivalent to it, or nearly, have other axes, and over them all the share is 33%. Rashba's pattern makes up 0% of the spins' squared length, with the same weights.", "The remaining notes are on the crystal's structure and ground state.", "The crystal lies 7 meV per atom above another structure of this formula, one from the Materials Project in space group Pnma."]}, "run_times": {"this_property": ["r²SCAN+SOC single point with band energies (3 atoms, 6×6×6 k-mesh, with a search for the band edges over many further k-points): 9 s on 4 vCPUs (AMD EPYC)."]}}